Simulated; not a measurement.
{"formula": "YInTe2", "space_group": "R-3m", "property": "relaxed structure and formation energy", "method": {"name": "r²SCAN+rVV10", "program": "our DFT code", "known_error": "On compounds with a large volume per atom in our tests, it missed measured formation enthalpies by 0.06 eV per atom and volumes by 1.7% on average. Its competing phases and elements may have used any of our builds. Put on one zero, their energies agreed within 0.13 meV per atom in nine of ten, but about one magnetic run in fifty ended in another state."}, "notes": ["A learned potential took the relaxation's first steps, and DFT finished it. No distortion of lower symmetry was looked for, except any that an order of spins or orbitals brings, so the crystal may be unstable against one.", "The values with spin–orbit coupling rest on a further run, with no atom moved. All the others leave it out. In our tests on six compounds, our DFT code and VASP differed by 0.01 eV per atom on average in the coupling's effect on the formation energy.", "The hull is built from a list of measured and predicted phases of these elements, in the same method. Most of those were relaxed by a learned potential and then loosely by DFT, which in a few left the potential's cell as it was.", "In our tests the cohesive energies of 22 transition metals missed by 0.4 eV per atom on average, and a compound carries its elements' errors in proportion.", "The formation energy is relative to hcp Y (ferromagnetic in r²SCAN+rVV10, unlike the real metal; the moments lower that metal by about 40 meV per Y atom), fcc In and trigonal Te.", "Our list of phases has no other structure of this formula, so none was compared."], "caution": "Some of these results are doubtful; see the notes after them.", "values": {"formation_energy_eV_per_atom": -1.144, "energy_above_hull_meV_per_atom": 19, "cohesive_energy_eV_per_atom": 4.14, "band_gap_eV": 0.0, "states_at_fermi_level_per_eV_per_atom": 0.016, "unenhanced_sommerfeld_coefficient_mJ_per_K2_per_mol_of_atoms": 0.04, "density_g_per_cm3": 5.73, "volume_Å3_per_atom": 33.25, "magnetic_order": "none", "formation_energy_with_spin_orbit_eV_per_atom": -1.133, "band_gap_with_spin_orbit_eV": 0.0, "states_at_fermi_level_with_spin_orbit_per_eV_per_atom": 0.02, "dimensions_of_bonding": 3, "is_polar": false, "nearest_neighbours_Å": {"Y–Te": 3.09, "In–Te": 3.37}, "neighbours": {"Y": "6 Te at 3.09 Å [YTe₆ octahedron]", "In": "6 Te at 3.37 Å [InTe₆ octahedron, angles 81 to 99°]", "Te": "3 Y at 3.09 Å and 3 In at 3.37 Å"}, "lowest_mixture_of_other_formulas": [{"formula": "Y2Te3", "space_group": "Fddd", "share_of_atoms": 0.625, "formation_energy_eV_per_atom": -1.685, "structure_is_from": "the Materials Project"}, {"formula": "In4Te3", "space_group": "Pnnm", "share_of_atoms": 0.292, "formation_energy_eV_per_atom": -0.377, "structure_is_from": "the Materials Project"}, {"formula": "In", "share_of_atoms": 0.083}], "energy_above_that_mixture_meV_per_atom": 19}, "structure": {"cell": {"a": 4.377, "c": 24.05}, "sites": [["Y", "3a", 0, 0, 0], ["In", "3b", 0, 0, 0.5], ["Te", "6c", 0, 0, 0.2595]], "relaxed_in": "r²SCAN+rVV10", "before_relaxation": {"source": "a calculated one, made by putting other elements into a structure from the Materials Project or the Crystallography Open Database and relaxing it with the learned potential PET-OMat", "space_group": "R-3m", "cell": {"a": 4.42, "c": 24.337}, "sites": [["Y", "3a", 0, 0, 0], ["In", "3b", 0, 0, 0.5], ["Te", "6c", 0, 0, 0.2604]]}}, "notes_on_the_results": {"notes": ["The states at the Fermi level are averaged over about 0.1 eV. The mesh of k-points doesn't resolve so few, so they and the Sommerfeld coefficient are only rough.", "Through its 6 Te, Y shares edges with 6 Y and 6 In, and corners with 6 In. Through its 6 Te, In shares edges with 6 Y and 6 In, and corners with 6 Y.", "The relaxed crystal is itself among the listed phases, one built by analogy with a form of TlYTe₂.", "No lower state came from starting with parallel spins.", "Any gap is under 0.05 eV, as the valence and conduction bands touch or nearly do. They are at most 0.01 eV apart.", "With spin–orbit coupling it has no gap, as the valence and conduction bands overlap by at least 0.05 eV. Without it there is none, as they touch.", "Its bands, in r²SCAN+rVV10, touch or overlap only slightly, and that functional can close a real gap."]}, "run_times": {"relaxation_and_ground_state": ["The learned potential PET-MAD, first guess at the structure, which DFT may not use (4 atoms): 11 s on 4 vCPUs (Intel Xeon).", "Our DFT code, r²SCAN+rVV10 single point, 4 runs (4 atoms): from 4 s to 11 s (both of those: 256 k-points, spin-polarised, light settings) on 4 vCPUs, summing to 33 s.", "Our DFT code, r²SCAN+rVV10 relaxation, 2 runs (4 atoms): 6 s (196 k-points, 6 steps) and 25 s (338 k-points, 5 steps) on 4 vCPUs (Intel Xeon).", "Our DFT code, r²SCAN+rVV10 relaxation (4 atoms, 1,728 k-points, 5 steps): 17 s on 16 vCPUs (Intel Xeon).", "Our DFT code, r²SCAN+rVV10 single point with band energies, 3 runs (4 atoms, 196 k-points): from 9 s (bands at 19 k-points) to 30 s (bands at 611 k-points) on 4 vCPUs, summing to 55 s.", "Our DFT code, r²SCAN+rVV10 single point with density of states (4 atoms, 1,323 k-points): 8 s on 16 vCPUs (Intel Xeon).", "Our DFT code, r²SCAN+rVV10+SOC single point with density of states (4 atoms, 1,323 k-points): 37 s on 16 vCPUs (AMD EPYC).", "Our DFT code, r²SCAN+rVV10+SOC single point with band energies (4 atoms, 1,323 k-points, bands at 9 k-points): 33 s on 4 vCPUs (AMD EPYC).", "Together these used 27 vCPU-minutes."]}}